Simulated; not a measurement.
{"formula": "CuGaTe2", "space_group": "I-42d", "property": "relaxed structure and ground state", "method": {"name": "revPBE+D3", "program": "dft", "in_general": "The crystal is relaxed with density functional theory in a plane-wave PAW code, using revPBE+D3, with spin. That is revPBE, a GGA functional, with the D3(BJ) correction for dispersion forces. DFT starts from a learned potential's guess (PET-MAD or PET-OMat) where that lies near the starting structure, and from the starting structure too where the guess goes far. A few collinear magnetic orders are tried wherever a moment survives, and the relaxation keeps the starting symmetry unless such an order lowers it. All this is at 0 K, for perfectly ordered crystals, without zero-point energy, spin–orbit coupling or a Hubbard U.", "caveats": ["Spin–orbit coupling, which is left out, may narrow or close this gap. In our tests on 257 tellurides, pooled over methods from PBE and r²SCAN to hybrids and G₀W₀, it took 0.2 eV off the gap in the median, and up to 0.6."]}, "values": {"volume_Å3_per_atom": 26.57, "density_g_per_cm3": 6.07, "formation_energy_eV_per_atom": -0.146, "band_gap_eV": 0.52, "least_direct_gap_eV": 0.52, "magnetic_order": "none"}, "structure": {"cell": {"a": 5.974, "c": 11.911}, "sites": [["Cu", "4a", 0, 0, 0], ["Ga", "4b", 0, 0, 0.5], ["Te", "8d", 0.2371, 0.25, 0.125]], "relaxed_in": "revPBE+D3", "starting_structure": "a calculated one from the Materials Project", "before_relaxation": {"space_group": "I-42d", "cell": {"a": 6.025, "c": 12.025}, "sites": [["Cu", "4a", 0, 0, 0], ["Ga", "4b", 0, 0, 0.5], ["Te", "8d", 0.2386, 0.25, 0.125]]}}, "measured": ["Measured at an unlisted temperature: a = 5.994 Å and c = 11.910 Å (Hahn et al., Zeitschrift für anorganische und allgemeine Chemie 271, 153, 1953; COD 1542204). The relaxed volume is 0.7% smaller. Only the cell is compared, since that entry's coordinates are uncertain."], "notes_on_the_results": {"notes": ["Relaxed CuGaTe₂: space group I-42d, 8 atoms in the primitive cell, 26.57 Å³ per atom, 6.07 g/cm³", "Neighbours: Cu has 4 Te at 2.54 Å [CuTe₄ tetrahedron]. Ga has 4 Te at 2.63 Å [GaTe₄ tetrahedron]. Te has 2 Cu at 2.54 Å and 2 Ga at 2.63 Å.", "Formation energy: −0.146 eV per atom, from fcc Cu (space group Fm-3m), α-Ga (space group Cmce) and trigonal Te (space group P3_121).", "Magnetism: no moments survive from a start with parallel spins.", "Band gap (revPBE+D3): 0.52 eV, direct, at Γ. Spin–orbit coupling, which is left out, may narrow or close this gap. In our tests on 257 tellurides, pooled over methods from PBE and r²SCAN to hybrids and G₀W₀, it took 0.2 eV off the gap in the median, and up to 0.6."]}, "run_times": {"this_calculation": ["revPBE+D3 single point, 3 runs (8 atoms): from 8 s (200 k-points) to 19 s (75 k-points, spin-polarised) on 4 vCPUs (AMD EPYC), summing to 36 s.", "revPBE+D3 relaxation (8 atoms, 5×5×5 k-mesh, 5 steps): 27 s on 4 vCPUs (AMD EPYC).", "revPBE+D3 single point with band energies, 2 runs (8 atoms, 147 k-points): 9 s (bands at 13 k-points) and 21 s (bands at 70 k-points) on 4 vCPUs (AMD EPYC).", "s-dftd3, D3 dispersion energies at several volumes (8 atoms): 1 s on 4 vCPUs (Intel Xeon).", "Together these used 6.3 vCPU-minutes."]}}